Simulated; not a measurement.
{"formula": "RhO(SO4)", "space_group": "C2/c", "property": "magnetocrystalline anisotropy and orbital moments", "method": {"name": "r²SCAN with spin–orbit coupling, by second variation with a local stand-in for r²SCAN's exchange–correlation kernel in the spins' response", "program": "dft", "known_error": "On 20 ferromagnetic metals in our tests, given their measured structures and orders, it had the measured easy direction for 15 and the anisotropy constant within a factor of two for 10, but another order can reverse its sign."}, "notes": ["These values belong to the calculated collinear order, which may well not be the real one, and another order would have others.", "The finest k-mesh has 1,944 points, with 96 empty bands and a smearing of 0.1 eV.", "An element's sites are numbered as they come in the structure.", "The remaining notes are on the crystal's structure and ground state.", "Without a U, r²SCAN can turn an insulating oxide or halide with moments into a metal.", "r²SCAN can give a metal moments that are too large, or that the real one lacks, and can choose the wrong order."], "caution": "The crystal's structure or ground state is in some doubt; see the notes after the results.", "values": {"anisotropy_constant_MJ_per_m3": null}, "structure": {"cell": {"a": 7.209, "b": 7.146, "c": 7.088, "beta": 119.27}, "sites": [["Rh", "4a", 0, 0, 0], ["S", "4e", 0, 0.3877, 0.25], ["O", "4e", 0, 0.9096, 0.25], ["O", "8f", 0.0145, 0.2744, 0.4311], ["O", "8f", 0.181, 0.4798, 0.8318]], "relaxed_in": "r²SCAN", "starting_structure": "a calculated one from the Alexandria database"}, "ground_state": {"method": "r²SCAN", "program": "dft", "energy_above_hull_meV_per_atom": 78, "magnetic_order": "ferromagnetic", "kind_of_order_is_decided_in_this_method": false}, "notes_on_the_results": {"notes": ["None of the figures below is given as a value, since it is an oxide or a halide that comes out as a metal, which is often false and then spoils the anisotropy.", "Spin–orbit coupling is added to the collinear state by second variation. In r²SCAN the spin moments within atomic spheres are Rh 0.08, O1 0.12 μB.", "The easiest direction comes out as [1 0 0.47]. Spins along b cost 0.018 meV per magnetic atom more, and along [0.03 0 1], the hardest, 0.943. The barrier between the first two is K = 0.04 MJ/m³, to within about 0.41 from the k-points and their smearing.", "Orbital moments within atomic spheres, in second variation, with the spins along [1 0 0.47] and then along b, and positive where parallel to the atom's spin: Rh −0.004 and 0.009; O1 0.002 and 0.003 μB.", "The remaining notes are on the crystal's structure and ground state.", "The magnetic order is undecided, since a rougher run with opposed spins, which are slight within the atomic spheres, ended near or below parallel spins and wasn't followed up."]}, "run_times": {"this_property": ["r²SCAN single point with force-theorem magnetic anisotropy, 2 runs (14 atoms, 243 k-points, spin-polarised): 39 s and 2.0 min (1,944-point k-mesh for the non-self-consistent bands) on 16 vCPUs (AMD EPYC).", "pymatgen, Ewald sums of magnetic dipoles: 1 s on 4 vCPUs (AMD EPYC).", "Together these used 43 vCPU-minutes."]}}